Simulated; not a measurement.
{"step": "CCHCHCO* → CCHCHC* + O*", "face": "Pt(111)", "about": "Part of a network of reactions for the thermal atomic layer deposition of Pt on itself. The slab was cut from the crystal at rev-vdW-DF2's lattice (a = 3.954 Å), and is 6.8 Å thick, with its lowest 50% of atoms held. In rev-vdW-DF2's tests of this slab with Cl, CO and an adatom, a finer k-mesh than the energies' moved an energy of adsorption by up to 0.02 eV (1.5%), a wider cell (where the site was the same) by 0.03 eV (1.7%), and more held layers by 0.04 eV (2.7%), where the percentages are of those energies' mean size.", "method": "Plane-wave PAW DFT in our DFT code. rev-vdW-DF2 made the structures and vibrations, from starts that learned potentials proposed, and r²SCAN+rVV10, optB88-vdW and RPBE are single points on those structures. optB88-vdW is close kin to rev-vdW-DF2, so their agreement shows little, and RPBE has no dispersion, so it binds large fragments too weakly. A star marks what is adsorbed. Each fragment is alone in its cell on a clean face, where a film that grows is crowded and rough. Energies are electronic, with no zero-point energy unless they say so. The slab is Pt76, with its lowest 38 atoms held, in a cell of 1.29 nm² by 25 Å, with a dipole correction. Its k-mesh is 2×2 shifted for structures and 3×3 shifted for energies, which are extrapolated from a Gaussian smearing of 0.2 eV. Each energy had a search for lower electronic states. rev-vdW-DF2's also tested for a magnet, and the other methods have spin only where it found one. Wavenumbers are with the slab held still, so by the reduced mass the stretch of a bond to one of its atoms is too low, by up to about half where that atom is much the lighter. Reactants and products are each at their lowest found, and apart, from runs that aren't among those timed here. Atoms count as bonded within 1.22 times the sum of their covalent radii plus 0.1 Å, and hollows of different stacking aren't told apart.", "search": "The learned potential PET-MAD began 18 scans and 40 guesses with the bonds half made, and refined the lowest, which it also tried at 24 other places. Another learned potential climbed from 32 copies of the lowest tops. DFT tried 4 of the lowest paths, and a lower one may exist. Moves between sites and conformers are taken to be faster than the step. One calculator jumped between all these structures, which is the likely cause of any warning on its trajectory's energy.", "known_errors": ["Against 15 barriers of small molecules on Ru, Rh, Ir and NiAl, derived from measurements (three are those of functionals that match molecular beams, one of them RPBE), the mean absolute error was 0.41 eV (46% of the mean size) in rev-vdW-DF2, 0.50 (55%) in r²SCAN+rVV10, 0.35 (39%) in optB88-vdW and 0.16 (18%) in RPBE. On average rev-vdW-DF2 put the 7 from the gas 0.56 eV (77%) too low, the 5 splittings on the surface 0.29 eV (31%) too low and the 3 recombinations 0.28 eV (22%) too high. In rev-vdW-DF2, 29 differences between them of over 0.2 eV (0.87 on average) were 58% off, and 86% had the right sign. So rev-vdW-DF2 missed our pass mark (0.2 eV and 25%, with differences under 50% off and 85% right in sign). RPBE met it. Trends between faces are barely tested. No measured case had a halogen, a precursor or a large ligand, or was on Mo or a silicide.", "A random 162 steps were searched again on PET-MAD alone, about three times as hard and from another seed. In rev-vdW-DF2 its top was over 0.1 eV lower (about 14% of a typical barrier) in 24, and that much higher in 11. Only 10 of the lower ones were converged saddles that lead to the products, and those were at most 0.5 eV lower.", "As a test of the program alone, VASP made r²SCAN+rVV10 single points on the same structures for 1099 steps of smaller fragments without spin. Its barriers differed from our DFT code's by a mean 0.004 eV (0.6% of their mean size), and by at most 0.03."], "outcome": "The top is a saddle that was converged on DFT's forces, with a negative curvature along its mode. DFT relaxations from its two sides gave the structures before and after it. Those could stop at 0.05 eV/Å, so either may be a shelf and no true minimum.", "top_above_the_reactants_eV": {"rev-vdW-DF2": 2.43, "r²SCAN+rVV10": 2.45, "optB88-vdW": 2.54, "RPBE": 2.79, "range": "0.36 eV, 14% of their mean size (0.11 eV without RPBE)"}, "reaction_energy_eV": {"rev-vdW-DF2": 0.78, "r²SCAN+rVV10": 0.42, "optB88-vdW": 1.03, "RPBE": 1.4, "range": "0.98 eV, 108% of their mean size (0.61 eV without RPBE)", "signs": "agree"}, "rates": {"about": "By transition-state theory, at kT/h over the highest in free energy of the top and the two sides, with no tunnelling, diffusion or count of equivalent paths. Where two fragments meet, a constant is per site, and is to be multiplied by both coverages. The adsorbate's atoms vibrate harmonically on a rigid slab, with imaginary modes and those under 50 cm⁻¹ raised to that, which understates the entropy of what is loosely bound.", "°C": [200, 300, 400], "forward": {"rev-vdW-DF2_zero_point_change_to_the_top_eV": -0.09, "rev-vdW-DF2_prefactor_over_the_top_at_300_°C_per_s": "1.2e+12", "log10_rate_constant_per_s": {"rev-vdW-DF2": [-12.9, -8.5, -5.4], "r²SCAN+rVV10": [-13.1, -8.6, -5.5], "optB88-vdW": [-14.0, -9.4, -6.2], "RPBE": [-16.7, -11.6, -8.1], "range": [3.8, 3.1, 2.7], "range_without_RPBE": [1.1, 0.9, 0.8]}}, "backward": {"rev-vdW-DF2_zero_point_change_to_the_top_eV": -0.04, "rev-vdW-DF2_prefactor_over_the_top_at_300_°C_per_s": "2.1e+13", "log10_rate_constant_per_s": {"rev-vdW-DF2": [-3.8, -0.8, 1.4], "r²SCAN+rVV10": [-7.9, -4.1, -1.5], "optB88-vdW": [-2.3, 0.5, 2.4], "RPBE": [-1.1, 1.5, 3.3], "range": [6.8, 5.6, 4.8], "range_without_RPBE": [5.6, 4.6, 3.9]}}}, "in_rev-vdW-DF2": {"apart": {"CCHCHCO*": "C to 3 Pt; C to 1 Pt", "CCHCHC*": "C to 3 Pt (×2); C to 1 Pt (×2)", "O*": "O to 3 Pt"}, "along_the_path": {"before": {"eV_against_the_top_on_the_structures_mesh": -2.44, "parting_C6–O7_Å": 1.21, "bonded": "C to 3 Pt; C to 1 Pt"}, "top": {"eV_against_the_top_on_the_structures_mesh": 0.0, "parting_C6–O7_Å": 1.97, "bonded": "C to 3 Pt (×2); O to 2 Pt"}, "after": {"eV_against_the_top_on_the_structures_mesh": -1.34, "parting_C6–O7_Å": 3.11, "bonded": "C to 3 Pt (×2); O to 3 Pt"}}, "at_the_top": {"bonds_to_the_slab_Å": {"C1–Pt(s)": [2.02, 2.02, 2.03], "C6–Pt(s)": [1.98, 2.04, 2.31], "O7–Pt(s)": [2.02, 2.12]}, "own_bonds_Å": {"C1–C2": 1.45, "C2–H3": 1.09, "C2–C4": 1.38, "C4–H5": 1.09, "C4–C6": 1.45}, "bader_charge_e": -0.76, "bader_charges_e": {"C1": -0.23, "C2": 0.02, "H3": 0.08, "C4": 0.03, "H5": 0.1, "C6": -0.11, "O7": -0.65}, "work_function_eV": {"clean": 5.95, "with_it": 5.38}, "d_band_centre_of_the_bonded_atoms_when_clean_eV": -2.18, "largest_move_of_a_slab_atom_Å": 0.29, "wavenumbers_cm-1": "442i 142 211 290 327 355 386 435 465 514 565 700 734 891 1041 1086 1108 1320 1369 3064 3085", "structure_Å": "C1 0.00 0.00 1.25; C2 -0.68 0.12 2.52; H3 -0.19 -0.18 3.45; C4 -1.99 0.59 2.53; H5 -2.56 0.67 3.46; C6 -2.63 0.89 1.27; O7 -4.49 1.45 1.63; Pt(s) -0.48 -1.60 0.09; Pt(s) -0.78 1.35 -0.03; Pt(s) 1.77 0.17 0.29; Pt(s) -3.32 2.50 0.21; Pt(s) -3.06 -0.54 -0.01; Pt(s) -5.58 0.61 0.15"}}, "run_times": ["a search for a fragment's poses with the learned potential PET-MAD (83 atoms): 783 s on 16 vCPUs (AMD EPYC).", "a search for a step's saddles with the learned potential PET-MAD (83 atoms): 553 s on 16 vCPUs (AMD EPYC).", "rev-vdW-DF2 search for a saddle and its ends in our DFT code, with the learned potential PET-MAD choosing the steps, 2 runs (83 atoms): 1,502 to 1,800 s each on 16 vCPUs (Intel Xeon).", "rev-vdW-DF2 relaxation of a slab in our DFT code (76 atoms): 85 s on 16 vCPUs (Intel Xeon).", "rev-vdW-DF2 single point on a slab in our DFT code, with a search for lower electronic states, 3 runs (76 to 83 atoms): 26 to 782 s each on 16 vCPUs (AMD EPYC, Intel Xeon).", "r²SCAN+rVV10 single point on a slab in our DFT code, with a search for lower electronic states, 2 runs (76 to 83 atoms): 201 to 552 s each on 16 vCPUs (AMD EPYC, Intel Xeon).", "optB88-vdW single point on a slab in our DFT code, with a search for lower electronic states, 2 runs (76 to 83 atoms): 106 to 296 s each on 16 vCPUs (AMD EPYC, Intel Xeon).", "RPBE single point on a slab in our DFT code, with a search for lower electronic states, 2 runs (76 to 83 atoms): 73 to 88 s each on 16 vCPUs (AMD EPYC, Intel Xeon).", "searches for saddles and their ends with a learned potential, and not DFT (83 atoms): 13 s on one shared H100.", "rev-vdW-DF2 force constants of an adsorbate by finite differences in our DFT code, 2 runs (83 atoms): 773 to 1,111 s each on 16 vCPUs (Intel Xeon)."]}